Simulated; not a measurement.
{"formula": "Cs2LiLaAt6", "space_group": "Fm-3m", "property": "refractive index and optical absorption", "method": {"name": "r²SCAN with spin–orbit coupling, by independent particles, with the shift that would give HSE06's gap without the coupling, and without excitons, local fields or phonons", "program": "dft", "known_error": "In our tests it missed 15 measured gaps of compounds of Tl, Pb or Bi by 0.4 eV on average, mostly too low, and eight refractive indices were 4% too high."}, "notes": ["Each transition is smeared by 0.1 eV, which limits how well an onset is placed.", "r²SCAN misplaces the f levels of La, so the transitions from or to them are unreliable.", "The onsets rest on HSE06's gap, which is too narrow in such halides, and leave out excitons, which lower a real edge and so take back part of that error. In our tests on five, that gap lay from 1.5 eV under the measured edge of absorption to 0.3 above it.", "The remaining notes are on the crystal's structure and ground state.", "Nearly all the compounds of At from which the hull is built are copies of like elements' compounds, so a missing competing phase is likelier than usual.", "Spin–orbit coupling, left out unless a result names it, is strong in At. In our r²SCAN tests it raised four astatides' formation energies by 0.2 eV per At atom, lowered KAtF₄'s by as much, and narrowed the astatides' gaps by up to 0.9 eV.", "The gap in r²SCAN+rVV10 is typically 20 to 30% too narrow, by our tests.", "With spin–orbit coupling a gap in r²SCAN+rVV10 is usually too narrow, so it needn't be nearer the real one than the gap without."], "values": {"refractive_index_at_long_wavelengths": 2.09, "electronic_permittivity": 4.38, "refractive_index_at_589_nm": 2.23, "abbe_number": 9.1, "onset_of_direct_absorption_at_1_per_μm_eV": 3.12, "onset_above_band_gap_eV": 0.08, "onset_of_direct_absorption_at_10_per_μm_eV": 3.33, "direct_absorption_at_589_nm_per_μm": 0, "efficiency_of_an_ideal_solar_cell_0.5_μm_thick_by_direct_absorption_percent": 3.4}, "structure": {"cell": {"a": 12.412}, "sites": [["Cs", "8c", 0.25, 0.25, 0.25], ["Li", "4a", 0, 0, 0], ["La", "4b", 0.5, 0.5, 0.5], ["At", "24e", 0.2416, 0, 0]], "relaxed_in": "r²SCAN+rVV10", "starting_structure": "a guess, made by putting other elements into another crystal's structure, with its cell estimated from like compounds, by learned potentials and a fit to DFT's volumes"}, "ground_state": {"method": "r²SCAN+rVV10", "program": "dft", "energy_above_hull_meV_per_atom": 23, "magnetic_order": "none"}, "notes_on_the_results": {"notes": ["Every transition is moved up by 0.46 eV, which without the coupling would make the least direct gap 3.58 eV, as in HSE06. The coupling narrows r²SCAN's least direct gap by 0.53 eV, to 2.59 eV, which the shift makes 3.05 eV. It narrows r²SCAN's band gap by 0.53 eV, and the same change turns the 3.58 eV in HSE06 into 3.04 eV.", "Up to 10 eV, the mean ε₂, smoothed by 0.1 eV, has peaks of 4.5 at 3.7 eV, 5.2 at 6.1 eV and 3.3 at 9.0 eV.", "Sunlight (AM1.5G) offers 1.6 mA/cm² above the band gap of 3.04 eV, of which a film 500 nm thick on a mirror, with no reflection at its front, absorbs 1.4. With only the radiative loss of a perfect absorber with that gap, a film's efficiency would be 3.4%.", "Without the coupling, by the same functional and shift, absorption would reach 1 per μm at 3.61 eV, which is 0.03 eV above its band gap of 3.58 eV; the index at 589 nm would be 2.14; the Abbe number would be 13.7; a film's efficiency would be 0.9%.", "HSE06's own gap with the coupling is 2.92 eV, where this spectrum takes 3.04."]}, "run_times": {"this_property": ["r²SCAN single point, 2 runs (10 atoms): 14 s (3×3×3 k-mesh) and 27 s (5×5×5 k-mesh) on 4 vCPUs (Intel Xeon).", "r²SCAN single point with band energies, 2 runs (10 atoms, 3×3×3 k-mesh): 16 s (bands at 2 k-points) and 35 s (bands at 22 k-points) on 4 vCPUs (Intel Xeon).", "HSE06 single point with band energies (10 atoms, 16 k-points, bands at 2 k-points): 77 s on 16 vCPUs (Intel Xeon).", "r²SCAN+SOC single point with band energies (10 atoms, 3×3×3 k-mesh, with a search for the band edges over many further k-points): 2.5 min on 16 vCPUs (Intel Xeon).", "r²SCAN+SOC single point with independent-particle optics (10 atoms, 4×4×4 k-mesh, 20×20×20 k-mesh for the optics, 180 empty bands): 66 min on 32 vCPUs (AMD EPYC).", "r²SCAN single point with independent-particle optics (10 atoms, 4×4×4 k-mesh, 20×20×20 k-mesh for the optics, 90 empty bands): 3.1 min on 16 vCPUs (AMD EPYC).", "r²SCAN single point with independent-particle optics (10 atoms, 4×4×4 k-mesh, 90 empty bands, k·p interpolation between the k-points): 5.2 min on 4 vCPUs (Intel Xeon).", "Together these used 37 vCPU-hours."]}}